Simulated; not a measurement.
{"formula": "Dy2ReB6", "space_group": "Pbam", "property": "plasma frequency and Fermi velocity", "method": {"name": "r²SCAN", "program": "Our DFT code and BoltzTraP2 26.3.1", "known_error": "In our tests on 28 metals, its plasma frequencies missed the measured ones by 13% in the median and were mostly too high, most of all in the magnets Fe and FeSn, at 1.7 and 2.6 times the measured."}, "notes": ["BoltzTraP2 interpolated the bands from 650 irreducible k-points. The sums over the Fermi surface are at 300 K, without spin–orbit coupling. The plasma frequency is Drude's, unscreened. All electrons are taken to have one mean free path λ, which isn't calculated. Correlations that make electrons heavier are left out.", "The remaining notes are on the crystal's structure and ground state.", "Dy is calculated as trivalent, with its 4f electrons held in the core, so their moment and levels are left out. Its PAW file is pslibrary's, regenerated with an added f projector that was set by agreement with VASP.", "The ground state's values with spin–orbit coupling are our DFT code's without it, plus the changes that VASP finds in r²SCAN, since our DFT code can't add it with our PAW files that hold 4f electrons in the core."], "structure": {"cell": {"a": 9.16, "b": 11.536, "c": 3.678}, "sites": [["Dy", "4g", 0.0575, 0.1305, 0], ["Dy", "4g", 0.1763, 0.414, 0], ["Re", "4g", 0.1381, 0.6792, 0], ["B", "4h", 0.0176, 0.2883, 0.5], ["B", "4h", 0.0532, 0.5673, 0.5], ["B", "4h", 0.1, 0.972, 0.5], ["B", "4h", 0.1306, 0.8141, 0.5], ["B", "4h", 0.2089, 0.2347, 0.5], ["B", "4h", 0.2485, 0.5818, 0.5]], "relaxed_in": "r²SCAN", "starting_structure": "a calculated one from the Materials Project"}, "values": {"plasma_frequency_eV": 2.32, "rms_fermi_velocity_1e5_m_per_s": 3.52, "resistivity_times_mean_free_path_1e-16_ohm_m2": 35.0, "lowest_plasma_frequency_eV": 1.27, "highest_plasma_frequency_eV": 3.31, "resistivity_times_mean_free_path_along_best_axis_1e-16_ohm_m2": 17.6, "resistivity_times_mean_free_path_along_worst_axis_1e-16_ohm_m2": 115}, "ground_state": {"method": "r²SCAN", "program": "our DFT code", "energy_above_hull_meV_per_atom": 0, "magnetic_order_without_4f_moments": "none"}, "notes_on_the_results": {"notes": ["The plasma frequency is 3.31 eV along c, 1.89 along a and 1.27 along b, with a root mean square of 2.32. On their own k-mesh, these sums have 0.18 states per eV and atom at the Fermi level.", "The resistivity times λ is 17.6 × 10⁻¹⁶ Ω m² along c, 49.4 along a and 115 along b, with a harmonic mean of 35.0."]}, "run_times": {"this_property": ["Our DFT code, r²SCAN single point with band energies, 7 runs (36 atoms, 144 k-points): from 18 s (bands at 46 k-points) to 54 s (bands at 650 k-points) on 16 vCPUs (AMD EPYC), summing to 4.5 min.", "BoltzTraP2, band interpolation and Boltzmann transport, 4 runs (36 atoms, 8 bands): from 4 s (46 irreducible k-points) to 5 s (650 irreducible k-points) on 4 vCPUs (Intel Xeon), summing to 17 s.", "Together these used 74 vCPU-minutes."]}}